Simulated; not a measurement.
{"formula": "Na2SmAcTe4", "space_group": "P2/m", "property": "effective masses", "method": {"name": "r²SCAN+rVV10 without spin–orbit coupling or phonons, as the bare bands' conductivity masses, averaged over each edge's carriers at 300 K", "program": "Our DFT code and BoltzTraP2 26.3.1", "known_error": "We have no test with 4f electrons in the core, and in our tests against HSE06 with spin–orbit coupling, r²SCAN's mean masses were 8% off for the electrons of 12 semiconductors and 13% off for the holes of nine, which were mostly too light."}, "notes": ["A carrier's mass is the harmonic mean over directions.", "The distance to the next band is the least at one k-point, among the states within 0.1 eV of the edge.", "Spin–orbit coupling on its heavy atoms can change the masses markedly.", "Real 4f levels, which are left out, can lie within the gap, and then take the place of a band edge.", "Coordinates of k are in the reciprocal axes of the conventional cell.", "The remaining notes are on the crystal's structure and ground state.", "Sm is calculated as trivalent, with its 4f electrons held in the core, so their moment and levels are left out. Its PAW file is pslibrary's, regenerated with an added f projector that was set by agreement with VASP.", "Sm's empty 4f level may really lie below the conduction band, and narrow the gap.", "The gap in r²SCAN+rVV10 is typically 20 to 30% too narrow, by our tests.", "With spin–orbit coupling a gap in r²SCAN+rVV10 is usually too narrow, so it needn't be nearer the real one than the gap without.", "The ground state's values with spin–orbit coupling are our DFT code's without it, plus the changes that VASP finds in r²SCAN, since our DFT code can't add it with our PAW files that hold 4f electrons in the core."], "caution": "The crystal's structure or ground state is in some doubt; see the notes after the results.", "values": {"electron_mass_mₑ": 0.5, "electron_masses_by_direction_mₑ": {"at 2° from c": 0.44, "along b": 0.45, "at 2° from the normal to the bc plane": 0.66}, "electron_density_of_states_mass_mₑ": 0.71, "effective_density_of_conduction_states_at_300_K_per_cm3": 1.5e+19, "conduction_bottom_at": "zone-boundary point k = (0.5, 0.5, −0.5)", "distance_to_the_next_conduction_band_eV": 0.06, "hole_mass_mₑ": 0.95, "hole_masses_by_direction_mₑ": {"normal to the bc plane": 0.54, "along c": 1.5, "along b": 1.5}, "hole_density_of_states_mass_mₑ": 2.5, "effective_density_of_valence_states_at_300_K_per_cm3": 1e+20, "valence_top_at": "near k = (0, 0.11, 0)", "distance_to_the_next_valence_band_eV": 0.0}, "structure": {"cell": {"a": 7.898, "b": 4.605, "c": 7.996, "beta": 109.65}, "sites": [["Na", "1a", 0, 0, 0], ["Na", "1f", 0, 0.5, 0.5], ["Sm", "1e", 0.5, 0.5, 0], ["Ac", "1g", 0.5, 0, 0.5], ["Te", "2m", 0.2576, 0, 0.7648], ["Te", "2n", 0.25, 0.5, 0.2366]], "relaxed_in": "r²SCAN+rVV10", "starting_structure": "a calculated one from the Alexandria database"}, "ground_state": {"method": "r²SCAN+rVV10", "program": "our DFT code", "energy_above_hull_meV_per_atom": 11, "magnetic_order_without_4f_moments": "none"}, "notes_on_the_results": {"notes": ["The remaining notes are on the crystal's structure and ground state.", "The ground state's band edges weren't searched for again with spin–orbit coupling, so its gap with that may be too wide."]}, "run_times": {"this_property": ["Our DFT code, r²SCAN+rVV10 single point with band energies, 5 runs (8 atoms, 32 k-points): from 9 s (bands at 64 k-points) to 34 s (bands at 320 k-points) on 16 vCPUs, summing to 2.0 min.", "Our DFT code, r²SCAN+rVV10 single point with band energies, 2 runs (8 atoms, 32 k-points): 10 s (bands at 1 k-point) and 12 s (bands at 26 k-points) on 4 vCPUs (AMD EPYC).", "BoltzTraP2, band interpolation and Boltzmann transport (8 atoms, 6 bands, 591 irreducible k-points): 34 s on 4 vCPUs (AMD EPYC).", "Together these used 36 vCPU-minutes."]}}